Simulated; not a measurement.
{"formula": "Cu2Zn", "space_group": "I4_1/amd", "property": "plasma frequency and Fermi velocity", "method": {"name": "r²SCAN", "program": "The DFT code and BoltzTraP2 26.3.1", "known_error": "In our tests on 28 metals, its plasma frequencies missed the measured ones by 13% in the median and were mostly too high, most of all in the magnets Fe and FeSn, at 1.7 and 2.6 times the measured."}, "notes": ["BoltzTraP2 interpolated the bands from 2299 irreducible k-points. The sums over the Fermi surface are at 300 K, without spin–orbit coupling. The plasma frequency is Drude's, unscreened. All electrons are taken to have one mean free path λ, which isn't calculated. Correlations that make electrons heavier are left out."], "structure": {"origin_choice": 2, "cell": {"a": 3.636, "c": 21.963}, "sites": [["Cu", "8e", 0, 0.25, 0.1255], ["Cu", "8e", 0, 0.25, 0.2922], ["Zn", "8e", 0, 0.25, 0.7934]], "relaxed_in": "r²SCAN", "starting_structure": "a calculated one from the Alexandria database"}, "values": {"plasma_frequency_eV": 8.8, "rms_fermi_velocity_1e5_m_per_s": 11.5, "resistivity_times_mean_free_path_1e-16_ohm_m2": 7.47, "lowest_plasma_frequency_eV": 8.52, "highest_plasma_frequency_eV": 8.93, "resistivity_times_mean_free_path_along_best_axis_1e-16_ohm_m2": 7.36, "resistivity_times_mean_free_path_along_worst_axis_1e-16_ohm_m2": 7.68}, "ground_state": {"method": "r²SCAN", "program": "dft", "energy_above_hull_meV_per_atom": 3, "magnetic_order": "none"}, "notes_on_the_results": {"notes": ["The plasma frequency is 8.93 eV in the ab plane and 8.52 along c, with a root mean square of 8.80. On their own k-mesh, these sums have 0.27 states per eV and atom at the Fermi level.", "The resistivity times λ is 7.36 × 10⁻¹⁶ Ω m² in the ab plane and 7.68 along c, with a harmonic mean of 7.47."]}, "run_times": {"this_property": ["r²SCAN single point with band energies (12 atoms, 324 k-points, bands at 72 k-points): 28 s on 4 vCPUs (Intel Xeon).", "r²SCAN single point with band energies, 11 runs (12 atoms, 324 k-points): from 15 s (bands at 157 k-points) to 75 s (bands at 320 k-points) on 16 vCPUs (Intel Xeon), summing to 6.4 min.", "BoltzTraP2, band interpolation and Boltzmann transport, 5 runs (12 atoms): from 14 s (7 bands, 335 irreducible k-points) to 53 s (8 bands, 2,299 irreducible k-points) on 4 vCPUs (AMD EPYC), summing to 2.1 min.", "Together these used 1.9 vCPU-hours."]}}